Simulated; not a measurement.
{"material": "amorphous H₃₁B₂₇C₂₃N₁₉ at 2.721 g/cm³", "nominal_atomic_percent": {"B": 27.0, "C": 23.0, "H": 31.0, "N": 19.0}, "how_its_cells_were_made": "Learned potentials (NEPs) cooled 6 melts of about 128 atoms (starting temperature 4000 K) at 140 to 560 K/ps, at the stated density. Of several coolings of each, the amorphous one of lowest energy was annealed by the learned potential PET-MAD. The amorphous ones were 6 from NEP89. VASP, in r²SCAN+rVV10 without spin, then relaxed each glass's atoms at 0 K. Springs hindered gas molecules from forming while it was hot, and where there is Si they also hinder any O from bonding to C or H. The density is an input. So fast a quench leaves far more dangling bonds than a real film has, and the composition may really crystallise or unmix.", "cell": "Number 5 of 6. One cell's values scatter about the glass's.", "atoms_in_the_cell": {"B": 34, "C": 30, "H": 40, "N": 24}, "structure": {"method": "A learned potential's quench, last relaxed in r²SCAN+rVV10 by our DFT code.", "cubic_cell_side_angstrom": 8.768, "positions_angstrom": {"B": [[1.22, 1.88, 6.83], [3.18, 3.91, 4.48], [4.33, 6.5, 3.8], [4.86, 1.51, 7.64], [1.58, 2.08, 4.72], [4.51, 5.54, 5.84], [2.36, 2.02, 0.1], [8.5, 5.64, 2.05], [7.96, 7.11, 6.02], [7.85, 0.08, 2.39], [4.78, 3.13, 3.58], [3.95, 7.48, 6.63], [0.51, 7.02, 3.69], [4.47, 4.78, 0.11], [0.2, 3.43, 3.12], [1.79, 4.26, 1.3], [5.85, 1.49, 2.59], [6.14, 6.36, 1.88], [2.51, 8.37, 4.42], [4.31, 8.58, 2.79], [5.93, 8.55, 0.72], [3.97, 3.4, 0.67], [2.38, 6.11, 5.32], [6.89, 4.46, 3.33], [4.14, 1.38, 4.95], [5.98, 8.42, 4.17], [7.73, 4.35, 0.86], [4.97, 3.3, 6.2], [0.76, 4.59, 4.68], [6.58, 5.99, 8.06], [4.42, 7.34, 0.42], [1.38, 7.04, 1.1], [2.16, 8.2, 8.29], [3.89, 1.2, 1.19]], "C": [[1.83, 3.55, 5.18], [1.38, 4.15, 7.64], [8.02, 5.32, 8.48], [0.19, 0.79, 0.09], [8.01, 8.37, 6.88], [1.59, 0.92, 8.15], [7.42, 3.41, 5.33], [0.15, 0.93, 1.58], [2.92, 3.31, 1.86], [8.19, 1.95, 8.4], [7.52, 8.56, 4.0], [6.62, 0.14, 6.9], [2.32, 5.77, 1.14], [4.09, 0.85, 6.45], [5.06, 0.76, 3.72], [8.45, 2.26, 7.08], [8.5, 8.2, 8.27], [3.54, 6.06, 0.28], [8.14, 4.14, 4.26], [1.35, 1.22, 2.34], [7.8, 3.54, 6.8], [5.65, 4.72, 7.9], [0.93, 7.35, 8.36], [5.28, 6.79, 5.95], [3.46, 7.34, 8.04], [8.73, 4.6, 7.33], [6.53, 3.46, 7.75], [7.23, 2.93, 0.24], [2.0, 3.25, 6.64], [0.74, 2.04, 3.43]], "H": [[7.27, 2.36, 5.1], [7.72, 7.83, 0.14], [4.19, 6.26, 1.73], [6.75, 5.44, 6.1], [5.98, 8.14, 6.6], [4.85, 1.82, 1.8], [0.59, 3.01, 0.33], [7.97, 1.49, 6.5], [1.71, 0.28, 2.68], [1.07, 1.28, 5.68], [7.34, 6.59, 4.14], [3.06, 0.74, 6.71], [6.11, 5.05, 4.01], [6.61, 2.41, 0.94], [2.07, 5.62, 6.32], [4.63, 4.94, 2.45], [3.51, 4.05, 8.42], [1.93, 7.83, 6.32], [6.46, 0.96, 6.21], [0.13, 5.28, 6.51], [1.93, 5.64, 3.39], [0.99, 6.53, 7.68], [2.9, 1.35, 3.46], [8.75, 0.2, 6.37], [4.61, 8.66, 6.28], [6.55, 7.21, 2.59], [6.43, 3.82, 5.24], [5.74, 3.47, 1.95], [1.96, 5.04, 7.82], [8.57, 1.58, 3.67], [8.37, 1.86, 1.7], [2.73, 7.38, 2.55], [8.64, 6.1, 0.09], [2.11, 8.02, 1.32], [1.23, 8.16, 4.08], [0.2, 6.56, 6.2], [6.63, 1.27, 8.52], [7.92, 0.53, 4.68], [2.72, 5.74, 2.17], [3.04, 3.16, 6.91]], "N": [[7.1, 5.19, 2.0], [1.5, 3.38, 0.09], [5.95, 7.01, 0.45], [6.05, 3.08, 2.87], [0.22, 7.0, 2.21], [3.63, 5.45, 4.72], [2.66, 7.57, 5.66], [6.0, 0.56, 8.16], [1.35, 5.9, 4.19], [3.53, 3.5, 3.09], [6.66, 6.38, 6.5], [5.71, 2.54, 7.05], [5.38, 7.19, 4.6], [4.37, 2.95, 4.97], [4.85, 4.58, 6.7], [4.82, 5.94, 2.51], [8.03, 7.27, 4.47], [3.31, 7.68, 3.34], [2.74, 1.11, 4.42], [4.38, 8.58, 1.33], [3.92, 2.02, 8.73], [2.52, 1.83, 1.66], [6.62, 0.53, 1.76], [0.44, 4.35, 2.01]]}}, "density": {"method": "It's an input.", "g_per_cm3": 2.72}, "pressure": {"method": "The static pressure at that density, in r²SCAN+rVV10 by our DFT code.", "known_error": "It was within 1.5 GPa of VASP's in 19 films. It depends on the quench, and isn't a prediction of a deposited film's stress.", "caution": "Some of these results are doubtful; see the notes after them.", "gpa": 31.4, "notes_on_the_results": {"caution": ["At this density the quenched network is strongly compressed, so the values below aren't those of a film that is free of stress."]}}, "thermal_conductivity": {"method": "Calculated by the harmonic theory of Allen and Feldman, in r²SCAN+rVV10 without spin, by our plane-wave PAW DFT code. That relaxed the cell's atoms again at its volume, to 0.003 eV/Å, and found its force constants by perturbation theory, at 500 eV and the k-point (¼, ¼, ¼). They were interpolated to 4×4×4 wavevectors, with the long-ranged forces of the Born charges. A mode's diffusivity sums its couplings to the others by the heat flux, and we gave that sum's delta function a Gaussian's standard deviation of 2.6 meV, which is four spacings of the lower half of the modes. The modes have Bose–Einstein statistics, and the structure is frozen at every temperature. Anharmonicity, the long free paths of sound waves, any electrons' heat and a film's interfaces are left out.", "known_error": "It failed its check, and can read far too low. For 17 films of silicon nitride, silicon and carbon at room temperature, it gave a median 0.7 of the measured value, and 0.4 to 1.0 for eight in ten. It told them apart no better than one constant does. Hydrogenated silicon came out at a third of the measured value, and a bulk diamond-like carbon at under a tenth. Three carbon films read 0.8 to 1.5 at room temperature, and 0.4 to 0.9 at 100 K.", "cautions": ["Some of these results are doubtful; see the notes after them."], "at_300_k_w_per_m_k": 1.77, "along_x_y_and_z_at_300_k_w_per_m_k": [1.7, 1.74, 1.87], "by_temperature_w_per_m_k": {"100 K": 0.433, "150 K": 0.813, "200 K": 1.18, "250 K": 1.5, "300 K": 1.77, "400 K": 2.18, "500 K": 2.45, "600 K": 2.64}, "notes_on_the_results": {"cautions": ["In this cell, halving or doubling the Gaussian changes the value at 100 K by 31%."]}}, "dielectric_response": {"method": "Perturbation theory in r²SCAN+rVV10 by our DFT code, on a shifted 2×2×2 mesh, with the ions' part from the harmonic modes at Γ. One soft mode can dominate that part in a cell.", "known_error": "These weren't checked against measurements, and defect levels in a quenched cell's gap can inflate them. In 16 cells the electronic constant was a median 7% above that of a method in VASP, and the static one 11%.", "electronic_dielectric_constant": 5.85, "static_dielectric_constant": 8.76, "mean_born_charges_e": {"B": 1.7, "C": -0.5, "H": 0.05, "N": -1.88}}, "run_times": ["r²SCAN+rVV10 relaxation, perturbation theory with a field and Allen–Feldman sums in our DFT code (128 atoms): 489 s on 16 vCPUs (AMD EPYC)."]}